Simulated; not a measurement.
{"formula": "As2S3", "space_group": "P2_1/c", "property": "point defect", "of": {"defect": "interstitial As"}, "method": {"name": "DD-RSH-CAM supercell at one k-point, with the atoms held where r²SCAN+rVV10 left them after a search in PBEsol, and corrected for its size", "program": "VASP 6.6.1, with our DFT code for the band gap and the permittivities, and pydefect 0.10.1 for the correction", "known_error": "This sort of defect wasn't checked systematically, but donors' levels deeper than 0.1 eV were 0.4 eV from measured ones on average, and anion vacancies' 0.2 eV."}, "notes": ["Charges from +3 to +1 were calculated, in a supercell of 60 atoms whose images lie 9.6 Å apart. There, at one mean-value k-point, away from Γ, VASP relaxed 14 defect structures with PBEsol, and then, with r²SCAN+rVV10, the best at each charge that the defect held. A relaxation stops, often at its first step in the second functional, once it is predicted to gain under 4 meV more in the first or 8 meV in the second, and that gain is counted. One that runs out of steps may have up to 50 meV left. The size correction (after Kumagai and Oba) uses a static permittivity of 5.7 to 12.7 by axis.", "Each charge's spin was chosen in PBEsol, at a k-point that splits degenerate levels, so a higher one may be the true one. Only its likeliest places were calculated, so a lower one may have been missed. Only the nearest neighbours are listed, so longer bonds may be left out.", "The remaining notes are on the crystal's structure and ground state.", "The gap in r²SCAN+rVV10 is typically 20 to 30% too narrow, by our tests."], "caution": "Some of these results are doubtful; see the notes after them.", "structure": {"cell": {"a": 4.28, "b": 9.634, "c": 12.196, "beta": 110.07}, "sites": [["As", "4e", 0.0992, 0.3075, 0.2342], ["As", "4e", 0.3762, 0.179, 0.0129], ["S", "4e", 0.0569, 0.7061, 0.1224], ["S", "4e", 0.1672, 0.1028, 0.1517], ["S", "4e", 0.3865, 0.6222, 0.9007]], "relaxed_in": "r²SCAN+rVV10", "starting_structure": "a measured one from the Crystallography Open Database"}, "values": {"host_band_gap_eV": 3.03, "stable_charges": [3, 2, 1, 0], "further_charges_may_be_stable": true, "transition_levels": [{"charges": "+3/+2", "above_valence_band_eV": 0.68, "below_conduction_band_eV": 2.35}, {"charges": "+2/+1", "above_valence_band_eV": 0.79, "below_conduction_band_eV": 2.24}, {"charges": "+1/0", "above_valence_band_eV": 2.84, "below_conduction_band_eV": 0.19, "kind": "shallow donor"}]}, "ground_state": {"method": "r²SCAN+rVV10", "program": "our DFT code", "energy_above_hull_meV_per_atom": 0, "magnetic_order": "none"}, "notes_on_the_results": {"notes": ["From another starting structure this defect rearranged the whole cell, so a lower form exists, its energies are upper limits, and its levels may be wrong.", "VASP then ran DD-RSH-CAM on three of the defect's structures and on the perfect cell, with the atoms held. Those are the states that were stable in r²SCAN or might become so, and the hybrid hasn't tested any other charge. The valence-band top is the perfect cell's highest level, moved by r²SCAN's step from its k-point to the true top, and the gap of 3.0 eV is DD-RSH-CAM's by our DFT code. DD-RSH-CAM's share of exact exchange falls from 100% at short range to 14% at long range, which is the inverse of the crystal's electronic permittivity, and is half way between at 0.4 Å.", "As the Fermi level rises through the gap, the defect's charge goes from +3 to +2, then +1, then 0. (+3/+2) lies 0.68 eV above the valence-band top and 2.35 eV below the conduction-band bottom. (+2/+1) lies 0.79 eV above the valence-band top and 2.24 eV below the conduction-band bottom. (+1/0) is shallow: no supercell had that charge, and a hydrogen-like model with a calculated band mass of 1.1 free-electron masses binds it by roughly 0.19 eV. No negative state was found to be stable in the gap.", "Counting from the valence-band top, the study from r²SCAN+rVV10's energies, in HSE06's gap of 2.7 eV, has (+3/+2) at 0.62 eV; (+2/+1) at 0.82 eV; (+1/0) shallow, about 0.19 eV from the conduction-band bottom by a hydrogen-like model. That puts (+3/+2) 2.10 eV and (+2/+1) 1.90 eV below HSE06's conduction-band bottom.", "At a charge of +3, it has 6 S at 2.54 to 2.67 Å. At a charge of +2, with one unpaired electron and 60% of the atoms' spin on one As, it has 6 S at 2.53 to 2.92 Å. At a charge of +1, it has 2 S at 2.21 to 2.32 Å and 1 As at 2.50 Å, and one As atom has moved 1.3 Å off its site.", "No run was made at a charge of 0, so a deeper state there isn't ruled out. No run was made at a negative charge, since the search stops where PBEsol shows no level of the defect's own for more electrons, so such a state isn't ruled out.", "A shallow level's depth isn't the hybrid's own, since the model takes its mass and permittivity from the study in r²SCAN. The charge +2 is stable by only 0.05 eV, which is within this method's error, so it may not be stable at all.", "The remark that a lower form exists rests on a run at a charge of +5, beyond the charges that were calculated here. So a further charge may be stable, but that doesn't show a lower form at any of these."]}, "run_times": {"this_property": ["Our DFT code, r²SCAN DFPT permittivity and Born charges with their ground state (20 atoms, 45 k-points, 45-point k-mesh for the density and further k-points of its own for the field's response): 67 s on 16 vCPUs (AMD EPYC).", "Our DFT code, RPA@r²SCAN dielectric matrix at one q-point with its ground state (20 atoms, 2 k-points, 1,970 empty bands, 150 eV screening cutoff): 2.2 min on 16 vCPUs (Intel Xeon).", "Our DFT code, DD-RSH-CAM single point (20 atoms, 24 k-points): 3.2 min on 16 vCPUs (AMD EPYC).", "Our DFT code, DD-RSH-CAM's screened stand-in single point with band energies (20 atoms, 24 k-points, bands at 1 k-point): 3.7 min on 16 vCPUs (AMD EPYC).", "Our DFT code, r²SCAN single point (20 atoms, 20 k-points): 9 s on 4 vCPUs (AMD EPYC).", "Our DFT code, r²SCAN single point (20 atoms, 84 k-points): 10 s on 16 vCPUs (AMD EPYC).", "Our DFT code, r²SCAN single point with band energies, 4 runs (20 atoms): from 6 s (20 k-points, bands at 37 k-points) to 14 s (20 k-points, bands at 72 k-points) on 16 vCPUs (AMD EPYC), summing to 38 s.", "Our DFT code, HSE06 single point with band energies (20 atoms, 24 k-points, bands at 1 k-point): 3.0 min on 16 vCPUs (AMD EPYC).", "Our DFT code, r²SCAN DFPT Γ-point phonons, permittivity and Born charges with their ground state (20 atoms, 45 k-points, 45-point k-mesh for the density and further k-points of its own for the field's response): 2.1 min on 16 vCPUs (AMD EPYC).", "pydefect, finite-size charge corrections, 20 runs: 2 to 3 s each on 4 vCPUs, summing to 59 s.", "Its runs, timed or not, include those on the perfect crystal, and the semilocal search for the defect's structures."]}}